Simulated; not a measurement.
{"film": "amorphous In–Ga–Zn oxide (In:Ga:Zn = 4:1:1)", "defect": "one H in an oxygen vacancy", "method": "Plane-wave PAW DFT in VASP 6.6.1, with the potentials In_d, Ga_d_GW, Zn, O and H, at 450 eV, in a periodic amorphous cell of about 72 metal atoms, made self-consistent at the one k-point (¼, ¼, ¼). Each run begins with a rough one in PBEsol, which in a charged cell gives a BRMIX warning, as it starts from neutral atoms. Every run is a single point at a structure that r²SCAN relaxed in our DFT code, in a cell that a learned potential had quenched. A defect's structure is a minimum from a search about one site. It needn't be the lowest there, nor its charge the stable one. The cell has one defect for about 100 O, and a uniform background cancels any charge. Its O are matched to the perfect film's by the least movement, which also names any vacant site, and a distance from the defect is from the nearest of that site and its H. r²SCAN and LAK are meta-GGAs, and HSE06 is a screened hybrid. A shift is a core electron's binding energy, as XPS sees it, less its element's mean in the perfect cell. An initial-state shift has no hole, and is that of the depth of r²SCAN's 1s level, for the metals too. A shift with the hole comes from the cost in total energy of taking an electron from one atom's O 1s, In 3d, Ga 2p or Zn 2p shell and out of the cell, while the valence electrons relax, without spin, and the atoms and the other core electrons are held. That cost less the 1s level's depth is set against its mean over eight O, or two atoms of that metal, drawn at random from the perfect cell, and the difference is added to the initial-state shift. A defect's cell is aligned with the perfect one on the levels of the half of the atoms that lie furthest from the defect. The atoms described are any hydroxyl's O, the nearest metal to any H on metal and, where electrons are trapped, the nearby metal or pair of metals whose spheres gain most s electrons in r²SCAN. Beside an H, those must also match the metals that hold the electrons in our DFT code. If that leaves no O or no metal, the most changed one is added, which is that within 4 Å whose 1s level the defect moves most, up or down. In, Ga and Zn count as bonded to O within 2.65, 2.35 and 2.5 Å, and to H within 2.45, 2.2 and 2.25, and H to O within 1.3.", "film's_making": "The film is modelled by 7 cubic, periodic and stoichiometric cells of 174 atoms, with no surface and no hydrogen of their own. A learned potential cooled each from a melt, at 10 K/ps from 1,900 to 700 K, at no pressure. 1 more of this film's cells was dropped for beginning to crystallise. r²SCAN relaxed the cells to zero pressure, though a cube keeps a shear stress of about 1 GPa, and aged them: it put a vacancy (neutral, and +2) or a proton at each O, or a hydride beside each metal atom, relaxed, undid that and relaxed again, and kept any form that was over 0.04 eV lower with no O–O or metal–metal bond. A wider search can still find lower ones. A sputtered or ALD film isn't made so, and its structure may differ.", "known_errors": "An initial-state shift can have the wrong sign beside a defect: in our first 450 or so defects, r²SCAN's hole added 0.4 to 1.0 eV at a hydroxyl, and took 0.3 to 1.0 eV from a metal with trapped electrons, 0.2 ± 0.1 from a hydride's metal and 0.1 ± 0.2 from an O beside a vacancy. Beside a charged defect that was alone, with no free carriers, the shifts would be roughly 0.2 eV higher for each positive charge and lower for each negative one, which can be 100% of them, and that isn't added. The few drawn atoms leave the zero of the shifts with a hole unsure by about 0.04 eV, or 8% of a shift of 0.5 eV. In five defects' cells, a cutoff of 600 eV or four k-points moved r²SCAN's shifts by at most 0.01 eV, or 2% of their mean size. Between gases, such shifts were within about 5% of those of PySCF with all electrons, though each metal had only two or three gases. No larger cell was tried, and no second code has repeated a film.", "lab_check": "Against hydroxyls' measured O 1s shifts in eight crystalline hydroxides and oxyhydroxides, r²SCAN's were 14% (0.16 eV) off on average, mostly too small, which passes our bar of 25%. LAK's and HSE06's were 12% off. In amorphous InGaZnO₄, ZnGa₂O₄ and ZnAl₂O₄, seven separations of O 1s from a metal's line, less the same in that metal's own oxide, were 92% (0.23 eV) off in r²SCAN, which misses that bar, though the sources themselves scatter by 0.1 to 0.3 eV. The shifts of metal–metal bonds in GaSe and InSe had the right sign and were 33% too small, but are too few for a test. No shift at a vacancy or a hydride was checked.", "series": "XPS shifts: single H atoms in oxygen vacancies in amorphous In–Ga–Zn oxide (In:Ga:Zn = 4:1:1)", "cell": {"name": "cell 1, site 98, from a later search", "atoms_with_no_defect": "In48 Ga12 Zn12 O102", "side_Å": 13.16, "film's_density_g/cm³": 6.37}, "charge": "−1", "hydrogen_is": "H on metal", "metals_about_the_vacant_site_in_the_perfect_film": "In4", "atoms_within_4_Å_of_the_defect_or_described_below,_by_their_numbers_in_this_cell,_xyz_in_Å": "the vacant site: -0.99 2.32 0.03; H 173: 0.00 0.00 0.00; In 12: -0.08 -1.78 0.51; In 7: -2.14 0.84 0.49; In 0: 1.10 1.49 -0.72; In 23: -0.56 2.98 1.85; In 29: -1.70 3.50 -1.47; O 116: 1.18 -0.19 -2.12; O 153: -0.15 2.22 -2.36; O 105: 1.26 2.16 1.20; O 142: 0.91 -0.99 2.24; O 168: -2.09 -1.22 0.98; O 135: -2.19 0.11 -1.59; O 111: -3.78 2.13 0.72; O 123: -1.61 1.20 2.66; O 149: -2.51 4.89 -0.05; In 35: -0.75 0.20 -3.05; O 167: -0.13 5.00 1.58; O 118: 0.26 -3.07 -1.18; O 154: -3.40 2.68 -2.38; In 20: -0.32 -0.15 3.59; O 172: -0.65 5.08 -2.31; O 93: 3.05 1.91 -1.33; In 22: 1.25 -2.25 -2.93; O 148: 0.28 -3.59 1.52; In 21: -4.20 4.26 1.26; In 39: -4.81 2.06 -1.01", "about_this_form": ["This form is a minimum in r²SCAN, but not in HSE06. Relaxing it in HSE06 in our DFT code led to another structure, with a move of 0.8 Å and a formation energy about 0.1 eV lower. All values here, HSE06's included, are at r²SCAN's structure.", "In r²SCAN this form's highest filled level lies over the conduction edge or within 0.3 eV of it, so in a larger cell the band may take its electrons.", "Its H is bonded as at charge +1, and metals nearby trap the two further electrons. Except in Ga-rich films with no In, such forms nearly always lie over their site's form at +1 in HSE06, even with the Fermi level at the conduction edge.", "The film doesn't go back once this defect is undone, so its changes include a lasting rearrangement."], "atoms": [{"line": "O 1s of atom 153", "is": "the most changed O within 4 Å", "neighbours_(and_how_many_O_each_metal_has)": "Ga at 2.04 Å (5 O), In at 2.19 Å (4 O), In at 2.20 Å (4 O), In at 2.21 Å (5 O)", "from_the_defect_Å": 2.54, "in_the_perfect_film": "Ga at 1.94 Å (5 O), In at 2.13 Å (5 O), In at 2.24 Å (5 O), In at 2.25 Å (5 O)", "moved_from_there_Å": 0.12, "initial-state_shift_in_r²SCAN_eV": 0.5, "of_which_the_change_from_the_perfect_film_eV": 0.34, "shift_with_the_hole_eV": {"r²SCAN": 0.17, "LAK": 0.13, "HSE06": 0.17}}, {"line": "In 3d of atom 12", "is": "the nearest metal to an H on metal", "neighbours": "O at 2.10, 2.13, 2.14 and 2.15 Å; H at 1.85 Å; nearest metal In at 3.15 Å", "from_the_defect_Å": 1.85, "in_the_perfect_film": "O at 2.13, 2.13, 2.13, 2.15 and 2.17 Å; nearest metal Zn at 3.18 Å", "moved_from_there_Å": 0.25, "initial-state_shift_in_r²SCAN_eV": 0.34, "of_which_the_change_from_the_perfect_film_eV": 0.04, "shift_with_the_hole_eV": {"r²SCAN": -0.02, "LAK": 0.0, "HSE06": -0.01}}, {"line": "In 3d of atom 23", "is": "a metal with a share of the trapped electrons", "neighbours": "O at 2.08, 2.10, 2.12 and 2.22 Å; nearest metal In at 2.99 Å", "from_the_defect_Å": 1.99, "in_the_perfect_film": "O at 2.06, 2.10, 2.11, 2.15 and 2.19 Å; nearest metal In at 3.21 Å", "moved_from_there_Å": 0.18, "s_electrons_gained_in_r²SCAN": 0.06, "initial-state_shift_in_r²SCAN_eV": 0.2, "of_which_the_change_from_the_perfect_film_eV": 0.34, "shift_with_the_hole_eV": {"r²SCAN": -0.45, "LAK": -0.48, "HSE06": -0.49}}, {"line": "In 3d of atom 7", "is": "a metal with a share of the trapped electrons", "neighbours": "O at 2.10, 2.12, 2.21 and 2.25 Å; H at 2.35 Å; nearest metal In at 2.99 Å", "from_the_defect_Å": 1.93, "in_the_perfect_film": "O at 2.06, 2.07, 2.12, 2.21 and 2.21 Å; nearest metal In at 3.15 Å", "moved_from_there_Å": 0.2, "s_electrons_gained_in_r²SCAN": 0.05, "initial-state_shift_in_r²SCAN_eV": 0.6, "of_which_the_change_from_the_perfect_film_eV": 0.26, "shift_with_the_hole_eV": {"r²SCAN": -0.07, "LAK": -0.08, "HSE06": -0.11}}], "other_atoms_within_4_Å": {"columns": "the atom (and its neighbours), its distance from the defect in Å, its initial-state shift in r²SCAN, and the change in that from the perfect film, in eV", "rows": ["In 0 (4 O and 1 H, was 5 O) 1.99 0.54 0.47", "In 29 (4 O, was 5 O) 2.04 0.33 0.36", "O 116 (In4, was In3) 2.44 0.00 -0.08", "O 105 (In3) 2.54 -0.19 0.27", "O 142 (In3) 2.61 -0.24 -0.30", "O 168 (In2Ga) 2.61 0.08 -0.33", "O 135 (In2Ga) 2.70 0.16 0.00", "O 111 (In3) 2.88 -0.20 0.01", "O 123 (In4) 2.92 0.59 -0.13", "O 149 (In4) 3.00 -0.20 0.27", "In 35 (5 O) 3.14 0.48 -0.05", "O 167 (In4) 3.21 -0.19 0.02", "O 118 (In3Zn) 3.29 0.46 0.07", "O 154 (In3) 3.43 -0.18 0.02", "In 20 (4 O) 3.61 0.56 -0.14", "O 172 (In2Ga) 3.64 -0.28 -0.04", "O 93 (In2Zn2) 3.84 -0.01 -0.17", "In 22 (6 O, was 5 O) 3.90 -0.09 -0.22", "O 148 (In3Zn) 3.91 -0.41 -0.26", "In 21 (6 O) 3.95 -0.35 0.22", "In 39 (5 O, was 4 O) 3.97 0.04 0.08"]}, "initial-state_shifts_in_r²SCAN_of_the_cell's_101_O": {"mean_change_from_the_perfect_film_of_the_15_within_4_Å_eV": -0.02, "greatest_eV": {"here": 0.89, "at_the_same_sites_in_the_perfect_film": 0.9}, "number_over_+0.8_eV": {"here": 2, "at_the_same_sites_in_the_perfect_film": 1}}, "rough_addition_to_the_shifts_beside_the_defect_if_it_were_alone,_with_no_background_or_free_carriers,_as_a_point_charge_in_the_film's_calculated_static_permittivity_eV": -0.18, "mean_seconds_for_one_hole_on_16_vCPUs,_with_the_last_two_starting_from_r²SCAN's_orbitals": {"the start in PBEsol": 252, "r²SCAN": 424, "LAK": 536, "HSE06": 2848}, "run_times": ["r²SCAN ground state, with core levels and field gradients, in VASP, 2 runs (174 atoms): 475 to 795 s each on 16 vCPUs (AMD EPYC, Intel Xeon).", "single points with a core hole in r²SCAN, then LAK, then HSE06, in VASP, 4 runs (174 atoms): 3,366 to 4,517 s each on 16 vCPUs (AMD EPYC, Intel Xeon).", "LAK ground state, with core levels and field gradients, in VASP (174 atoms): 956 s on 16 vCPUs (AMD EPYC).", "HSE06 ground state, with core levels and field gradients, in VASP (174 atoms): 3,083 s on 16 vCPUs (Intel Xeon)."]}